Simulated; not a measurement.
{"formula": "Nb3CTe3", "space_group": "P2_1/m", "property": "orbital make-up of the electronic states", "method": {"name": "r²SCAN, with Löwdin's projections of the states", "program": "our DFT code", "known_error": "In our tests on 61 crystals, our DFT code and VASP agreed within 0.05 eV on a centre and 1 point on a share nine times in ten, but another choice of orbitals often changes a share by 10 to 60% of itself, and typically moves a centre by 0.1 eV, or by 0.3 for an early metal's d and 0.7 for a metal's p."}, "notes": ["Our DFT code projects the states on free atoms' orbitals, made orthogonal by Löwdin's method, and our own script averages over energy, so counts and shares are approximate.", "A shell's centre is the mean energy of the middle 80% of its filled states, over all its element's atoms, and its marks are the means around their 10% and 90% points. Its count includes its share of the bonds, so a formally empty shell has one too.", "Energies are from the Fermi level, and states are counted down to −17 eV. A shell may have gaps between its marks, so its centre is a mean and needn't be a level. Weight in a distant band can pull a mark far out, and the centre too.", "Densities of states are of both spins, and are converged to about 5%, except beside narrow peaks and in dips. Those at the Fermi level are averaged over about 0.1 eV, so beside a steep edge they take in its tail.", "The rest of the states lies in shells that aren't named, such as most elements' outer s, or in no orbital, as between the atoms. Most metals' empty p shells aren't projected on, so their neighbours' counts and shares take in part of that weight.", "These states are calculated without spin–orbit coupling, which would split Te 5p."], "structure": {"cell": {"a": 7.793, "b": 3.513, "c": 10.85, "beta": 91.89}, "sites": [["Nb", "2e", 0.0809, 0.25, 0.4049], ["Nb", "2e", 0.1212, 0.25, 0.8041], ["Nb", "2e", 0.7131, 0.25, 0.3803], ["C", "2e", 0.1034, 0.25, 0.6045], ["Te", "2e", 0.1355, 0.25, 0.1291], ["Te", "2e", 0.6148, 0.25, 0.6249], ["Te", "2e", 0.6177, 0.25, 0.1314]], "relaxed_in": "r²SCAN", "starting_structure": "a calculated one from the Alexandria database"}, "values": {"filled_shells": {"Nb 4d": {"electrons_per_atom": 4.2, "centre_eV": -3.04, "lower_mark_eV": null, "upper_mark_eV": -0.6}, "C 2p": {"electrons_per_atom": 3.2, "centre_eV": -4.56, "lower_mark_eV": -5.9, "upper_mark_eV": -3.2}, "Te 5s": {"electrons_per_atom": 1.8, "centre_eV": -11.66, "lower_mark_eV": -12.7, "upper_mark_eV": -7.6}, "Te 5p": {"electrons_per_atom": 4.2, "centre_eV": -3.31, "lower_mark_eV": -5.5, "upper_mark_eV": -1.2}}, "states_at_the_fermi_level_per_eV_per_atom": 0.37, "mean_states_per_eV_per_atom_in_ranges_from_the_fermi_level": {"−1.5 to 0 eV": 0.47, "−0.3 to 0 eV": 0.4, "0 to 0.3 eV": 0.39, "0 to 1.5 eV": 0.6}, "shares_at_the_fermi_level_percent": {"Nb 4d": 69, "Te 5p": 23, "C 2p": 2, "Te 5s": 1, "the rest": 4}, "states_at_the_fermi_level_per_eV_per_atom_of_its_element": {"Nb 4d": 0.59, "C 2p": 0.059, "Te 5s": 0.009, "Te 5p": 0.2}}, "ground_state": {"method": "r²SCAN", "program": "our DFT code", "energy_above_hull_meV_per_atom": 56, "magnetic_order": "none"}, "notes_on_the_results": {"notes": ["Part of Nb 4d lies far down, among the s bands, which pull its lower mark down to −7.7 eV, so that isn't given as a value.", "Within 1.5 eV of the Fermi level the density of states, per eV and atom and averaged over about 0.1 eV, is highest (0.92) at the upper end of that range. Within 1.5 eV of the Fermi level it is lowest (0.34) at −1.10 eV."]}, "run_times": {"this_property": ["Our DFT code, r²SCAN single point with density of states (14 atoms, 200 k-points, 1,026-point k-mesh for the density of states): 50 s on 16 vCPUs (AMD EPYC)."]}}